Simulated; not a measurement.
{"formula": "Sb2S3", "space_group": "Pnma", "property": "infrared spectrum", "method": {"name": "r²SCAN+rVV10, from the harmonic vibrations at Γ and the Born charges, with the response to a field in r²SCAN", "program": "our DFT code", "known_error": "In our tests of r²SCAN on 200 measured infrared and Raman lines of 41 crystals, half of the frequencies were within 1.6% and nine in ten within 7%, soft ones worst, but no intensity was compared with a measurement."}, "notes": ["By symmetry, the optical modes are 10Ag + 5B1g + 10B2g + 5B3g, seen in Raman spectra alone; 9B1u + 4B2u + 9B3u, seen in infrared spectra alone; and 5Au, seen in neither.", "The lines are at their harmonic, transverse frequencies. Stability away from Γ wasn't calculated. Only some are described one by one, mostly the strongest. Intensities are areas, averaged over directions and for a mole of the formula as it's written. A relative one has the largest as 100, and is null where symmetry forbids the line. Brackets give the direction of the field that is absorbed. Only the main shares of the kinetic energy are given. A line with no motion named may still stretch bonds.", "The values leave out spin–orbit coupling.", "The remaining notes are on the crystal's structure and ground state.", "The gap in r²SCAN+rVV10 is typically 20 to 30% too narrow, by our tests."], "caution": "The crystal's structure or ground state is in some doubt; see the notes after the results.", "values": {"infrared_active_lines": 22, "strongest_line_cm-1": 111, "its_intensity_km_per_mol": 1521, "total_intensity_km_per_mol": 3951, "highest_polar_longitudinal_frequency_cm-1": 345, "lines": [{"frequency_cm-1": 24, "symmetry": "Au", "relative_intensity": null, "raman_active": false, "kinetic_energy": "Sb 84%, S 16%"}, {"frequency_cm-1": 48, "symmetry": "B2u (∥ b)", "relative_intensity": 19, "raman_active": false, "kinetic_energy": "Sb 90%"}, {"frequency_cm-1": 84, "symmetry": "B1u (∥ c)", "relative_intensity": 38, "raman_active": false, "kinetic_energy": "Sb 62%, S 38%"}, {"frequency_cm-1": 111, "symmetry": "B2u (∥ b)", "relative_intensity": 100, "raman_active": false, "kinetic_energy": "S 72%, Sb 28%", "motion": "stretches Sb–S"}, {"frequency_cm-1": 125, "symmetry": "B1u (∥ c)", "relative_intensity": 12, "raman_active": false, "kinetic_energy": "S 57%, Sb 43%"}, {"frequency_cm-1": 208, "symmetry": "B1u (∥ c)", "relative_intensity": 23, "raman_active": false, "kinetic_energy": "S 85%", "motion": "stretches Sb–S"}, {"frequency_cm-1": 228, "symmetry": "B2u (∥ b)", "relative_intensity": 16, "raman_active": false, "kinetic_energy": "S 90%", "motion": "stretches Sb–S"}, {"frequency_cm-1": 267, "symmetry": "B1u (∥ c)", "relative_intensity": 13, "raman_active": false, "kinetic_energy": "S 87%", "motion": "stretches Sb–S"}, {"frequency_cm-1": 331, "symmetry": "B3u (∥ a)", "relative_intensity": 9, "raman_active": false, "kinetic_energy": "S 79%, Sb 21%", "motion": "stretches Sb–S"}, {"frequency_cm-1": 344, "symmetry": "B1u (∥ c)", "relative_intensity": 0, "raman_active": false, "kinetic_energy": "S 80%, Sb 20%", "motion": "stretches Sb–S"}], "all_absorbing_lines_cm-1": [32, 44, 48, 64, 68, 76, 84, 111, 125, 130, 208, 208, 210, 228, 247, 250, 267, 272, 306, 315, 331, 344], "their_relative_intensities": [0, 6, 19, 0, 0, 1, 38, 100, 12, 0, 5, 23, 0, 16, 6, 9, 13, 1, 0, 0, 9, 1]}, "structure": {"cell": {"a": 11.479, "b": 3.842, "c": 11.214}, "sites": [["Sb", "4c", 0.0289, 0.25, 0.1732], ["Sb", "4c", 0.3526, 0.25, 0.965], ["S", "4c", 0.0496, 0.25, 0.6223], ["S", "4c", 0.2046, 0.25, 0.3091], ["S", "4c", 0.376, 0.25, 0.5608]], "relaxed_in": "r²SCAN+rVV10", "starting_structure": "a measured one from the Crystallography Open Database"}, "ground_state": {"method": "r²SCAN+rVV10", "program": "our DFT code", "energy_above_hull_meV_per_atom": 0, "magnetic_order": "none"}, "notes_on_the_results": {"notes": ["The Born charges, as means over directions and each element's atoms, are 4.45 for Sb and −2.97 for S.", "The remaining notes are on the crystal's structure and ground state.", "Only estimates put some other structures of this formula higher, so one may still be lower. They rest partly on a stored DFT result in ABINIT's r²SCAN, shifted by a fit to the scale of our DFT code's r²SCAN+rVV10, and partly on a structure that a learned potential relaxed, and DFT didn't."]}, "run_times": {"this_property": ["Our DFT code, r²SCAN+rVV10 finite-difference Γ-point phonons with their ground state (20 atoms, 32 k-points): 7.3 min on 16 vCPUs (Intel Xeon).", "Our DFT code, r²SCAN DFPT permittivity and Born charges with their ground state (20 atoms, 32 k-points, 160-point k-mesh for the field's response in a reduced basis): 21 min on 16 vCPUs (Intel Xeon).", "Together these used 7.4 vCPU-hours."]}}